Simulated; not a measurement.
{"formula": "CaAuZnSi2", "space_group": "I-4m2", "property": "Bader charges", "method": {"name": "r²SCAN, with Bader's analysis of the density", "program": "our DFT code", "known_error": "In our tests on over 100 crystals, our DFT code's and VASP's mean charges of an element differed by 0.01 e in the median, and by about 0.3 e at most, in perchlorates, where our DFT code's match a calculation with all the electrons."}, "notes": ["A Bader charge is not an oxidation state: in a salt it's usually smaller, and in an alloy it also counts how the atoms share the space.", "Our own script averages the atoms' charges, and gives any maximum of the density on a bond between two like atoms of a non-metal or metalloid to those atoms.", "Electrons between the atoms, as in an electride, count as an atom's unless the density has a maximum there.", "The values leave out spin–orbit coupling."], "values": {"mean_charges_e": {"Ca": 1.41, "Au": -1.08, "Zn": 0.22, "Si": -0.28}, "mean_basin_volumes_Å3": {"Ca": 13.5, "Au": 24.3, "Zn": 14.7, "Si": 19.2}}, "structure": {"cell": {"a": 4.19, "c": 10.347}, "sites": [["Ca", "2a", 0, 0, 0], ["Au", "2c", 0, 0.5, 0.25], ["Zn", "2d", 0, 0.5, 0.75], ["Si", "4e", 0, 0, 0.3879]], "relaxed_in": "r²SCAN", "starting_structure": "a calculated one from the Open Quantum Materials Database"}, "ground_state": {"method": "r²SCAN", "program": "our DFT code", "energy_above_hull_meV_per_atom": 10, "magnetic_order": "none"}, "run_times": {"this_property": ["Our DFT code, r²SCAN single point with Bader charges (5 atoms, 972 k-points): 16 s on 4 vCPUs (AMD EPYC)."]}}